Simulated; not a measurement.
{"formula": "Li2Si2O5", "space_group": "Ccc2", "property": "band gap under pressure", "method": {"name": "r²SCAN, from cells of slightly less and more volume with the shape and atoms relaxed, at 0 K", "program": "dft", "known_error": "In our tests of r²SCAN on nine mostly stiff crystals without moments, the gap's dE/d ln V was on average 1.0 eV from the measured one and its dE/dP 7 meV per GPa, though a soft crystal's error per GPa can be many times that."}, "notes": ["The remaining notes are on the crystal's structure and ground state.", "The gap in r²SCAN is typically 20 to 30% too narrow, by our tests."], "structure": {"cell": {"a": 5.805, "b": 14.633, "c": 4.779}, "sites": [["Li", "8d", 0.1518, 0.0572, 0], ["Si", "8d", 0.1557, 0.3521, 0.5021], ["O", "4c", 0.25, 0.25, 0.5604], ["O", "8d", 0.0942, 0.3626, 0.1664], ["O", "8d", 0.169, 0.0713, 0.5972]], "relaxed_in": "r²SCAN", "starting_structure": "a measured one from the Crystallography Open Database"}, "values": {"gap_slope_with_pressure_meV_per_GPa": 48.6, "gap_slope_with_log_volume_eV": -3.96, "least_direct_gap_slope_with_log_volume_eV": -3.88, "hydrostatic_bulk_modulus_GPa": 81.4}, "ground_state": {"method": "r²SCAN", "program": "dft", "energy_above_hull_meV_per_atom": 0, "band_gap_eV": 5.95, "magnetic_order": "none"}, "notes_on_the_results": {"notes": ["With 2% less and more volume (steps of 0.02 in ln V), and the shape and atoms relaxed, the pressure changes by +1.70 and −1.56 GPa, which is a bulk modulus of 81.4 GPa. Each 1% of volume changes a by 0.42%, b by 0.21% and c by 0.37%.", "The r²SCAN gap changes by +80 meV when squeezed and by −79 meV when stretched, so dE/d ln V is −3.96 eV and dE/dP is 48.6 meV per GPa.", "The least direct gap changes by +77 meV when squeezed and by −78 meV when stretched, so its dE/d ln V is −3.88 eV and its dE/dP is 47.6 meV per GPa."]}, "run_times": {"this_property": ["r²SCAN relaxation in a fixed cell, 6 runs (18 atoms, 200 k-points): from 10 s (3 steps) to 21 s (6 steps) on 16 vCPUs (AMD EPYC), summing to 1.7 min.", "r²SCAN single point with band energies, 3 runs (18 atoms, 48 k-points, bands at 48 k-points): 21 to 28 s each on 4 vCPUs (AMD EPYC), summing to 76 s.", "Together these used 32 vCPU-minutes."]}}